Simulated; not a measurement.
{"formula": "Rb2SrTlSb2", "space_group": "Pmc2_1", "property": "orbital make-up of the electronic states", "method": {"name": "r²SCAN+rVV10, with Löwdin's projections of the states", "program": "our DFT code", "known_error": "In our tests on 61 crystals, our DFT code and VASP agreed within 0.05 eV on a centre and 1 point on a share nine times in ten, but another choice of orbitals often changes a share by 10 to 60% of itself, and typically moves a centre by 0.1 eV, or by 0.3 for an early metal's d and 0.7 for a metal's p."}, "notes": ["Our DFT code projects the states on free atoms' orbitals, made orthogonal by Löwdin's method, and our own script averages over energy, so counts and shares are approximate.", "A shell's centre is the mean energy of the middle 80% of its filled states, over all its element's atoms, and its marks are the means around their 10% and 90% points. Its count includes its share of the bonds, so a formally empty shell has one too.", "Energies are from the Fermi level, and states are counted down to −17 eV. A shell may have gaps between its marks, so its centre is a mean and needn't be a level. Weight in a distant band can pull a mark far out, and the centre too.", "Densities of states are of both spins, and are converged to about 5%, except beside narrow peaks and in dips. Those at the Fermi level are averaged over about 0.1 eV, so beside a steep edge they take in its tail.", "The empty d shell of Rb isn't projected on, though those of Ca, Sr and Ba are. So the other atoms' figures take in part of that weight, and can read up to about a fifth higher than they would beside one of those three.", "The rest of the states lies in shells that aren't named, such as most elements' outer s, or in no orbital, as between the atoms. Most metals' empty p shells aren't projected on, so their neighbours' counts and shares take in part of that weight.", "The empty d shell of Sr is projected on for the shares, and not for the counts.", "The d shell of Sr is wide enough to take in part of the neighbours' states, so its weight at the Fermi level can be too high.", "These states are calculated without spin–orbit coupling, which would split Rb 4p, Sb 5p and Tl 6p."], "values": {"filled_shells": {"Rb 4p": {"electrons_per_atom": 6.0, "centre_eV": -13.14, "lower_mark_eV": -13.5, "upper_mark_eV": -12.8}, "Tl 6s": {"electrons_per_atom": 1.6, "centre_eV": -6.5, "lower_mark_eV": -9.6, "upper_mark_eV": -2.3}, "Tl 6p": {"electrons_per_atom": 1.9, "centre_eV": null, "lower_mark_eV": null, "upper_mark_eV": -1.3}, "Sb 5s": {"electrons_per_atom": 1.7, "centre_eV": -8.92, "lower_mark_eV": -10.0, "upper_mark_eV": -6.2}, "Sb 5p": {"electrons_per_atom": 4.3, "centre_eV": -1.96, "lower_mark_eV": -4.0, "upper_mark_eV": -1.1}}, "states_at_the_fermi_level_per_eV_per_atom": 0.16, "mean_states_per_eV_per_atom_in_ranges_from_the_fermi_level": {"−1.5 to 0 eV": 0.34, "−0.3 to 0 eV": 0.11, "0 to 0.3 eV": 0.28, "0 to 1.5 eV": 0.3}, "shares_at_the_fermi_level_percent": {"Sb 5p": 48, "Tl 6s": 21, "Tl 6p": 9, "Sr 4d": 7, "Sb 5s": 3, "the rest": 11}, "states_at_the_fermi_level_per_eV_per_atom_of_its_element": {"Sr 4d": 0.068, "Tl 6s": 0.2, "Tl 6p": 0.089, "Sb 5s": 0.015, "Sb 5p": 0.23}}, "structure": {"cell": {"a": 5.561, "b": 9.819, "c": 8.075}, "sites": [["Rb", "2a", 0, 0.1547, 0], ["Rb", "2b", 0.5, 0.0663, 0.3035], ["Sr", "2a", 0, 0.4787, 0.2998], ["Tl", "2b", 0.5, 0.3157, 0.6482], ["Sb", "2a", 0, 0.2119, 0.5619], ["Sb", "2b", 0.5, 0.3828, 0.0324]], "relaxed_in": "r²SCAN+rVV10", "starting_structure": "a calculated one from the Alexandria database"}, "ground_state": {"method": "r²SCAN+rVV10", "program": "our DFT code", "energy_above_hull_meV_per_atom": 32, "magnetic_order": "none"}, "notes_on_the_results": {"notes": ["Part of Tl 6p lies far down, among the s bands, which pull its lower mark down to −9.1 eV, and can pull its centre too, which comes out at −3.55 eV, so neither is given as a value.", "Within 1.5 eV of the Fermi level the density of states, per eV and atom and averaged over about 0.1 eV, is highest (0.99) at the lower end of that range. Within 1.5 eV of the Fermi level it is lowest (0.10) at −0.25 eV."]}, "run_times": {"this_property": ["Our DFT code, r²SCAN+rVV10 single point with density of states, 2 runs (12 atoms, 140 k-points, 672-point k-mesh for the density of states): 2.1 to 2.2 min each on 16 vCPUs (Intel Xeon).", "Of these, the runs added for the analysis of the shells (methods run: r²SCAN+rVV10) used 33 vCPU-minutes.", "Of these, the runs added for the analysis of the Fermi level (methods run: r²SCAN+rVV10) used 36 vCPU-minutes.", "A calculation may also rest on runs that weren't added for it."]}}